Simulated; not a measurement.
{"material": "amorphous SiO₂/largely crystalline HfO₂ with an oxide layer of 50% Al and 50% Ti, at 3.6×10¹⁴ cations/cm²", "family": "thinner and thicker dipole layers between amorphous silica and largely crystalline hafnia", "design": {"dopant": "Al", "codopant": "Ti", "share": 50, "cations": 4}, "added_cations_1e14_per_cm2": {"Al": 1.81, "Ti": 1.81}, "method": "Learned potentials made this structure. NEP89 quenched the two films, and PET-MAD relaxed them, and then, with every mass set to 25 u, melted the middle of the stack at 5000 K, held it at 3200 K for 4.5 ps, cooled it to 1400 K in 9 ps and then to 100 K, and relaxed it. r²SCAN at 500 eV (PAW, Γ point, dipole correction) then relaxed it for up to 12 steps, towards 0.12 eV/Å. Atoms tagged 0 stayed where the potentials put them, and those tagged 2 moved as one body. The undoped stacks' and crystalline oxides' values were calculated beforehand in the DFT code, with the same PAW files. A threshold shift is the vacuum step of a blank, which is the same stack with a layer of HfO₂, less this stack's. The blank's layer has as many cations as this one. What HSE06 adds to the blank is taken from a blank with eight. No cell was tested for whether bonds still join the silica to the hafnia.", "check_against_measurements": "At this dose the method failed its check. With La, Al and Y, mean shifts from the blank were 0.165 V off, where predicting no shift gives 0.166, though the three came out in the measured order. From the stack with no layer, which wasn't the check's zero, they were 0.05 V off. The measured values were interpolated or scaled from other doses, and the other elements and quantities are unchecked at this one. Measured with Al alone, in other stacks: +40 mV for each 10¹⁴/cm² (Suarez-Segovia et al., IEEE Electron Device Letters), and +0.12 V for 0.56 nm of its oxide (Zheng et al., IEEE Transactions on Electron Devices, 2022). Measured with Ti alone, in other stacks: about +0.25 V for 1 nm of its oxide (Maeng et al., Applied Physics Letters 96, 082905, 2010).", "limits": "There is no silicon channel, gate metal or fixed charge, and the layer was put at the interface by hand. The potentials have no explicit long-range electrostatics. PET-MAD's energies favour large dipoles more than r²SCAN's do, so it probably exaggerates differences between layers. The slab's free faces can set its gap. The melt's height is fixed by an assumed volume for each oxide, which the added thickness mostly repeats.", "note": "This is one small glass. Its step scatters from glass to glass by 0.6 to 1.2 V, depending on the layer, so only the mean of many is a prediction. A state's shares are as the DFT code divides it among the atoms, and another division would give other shares.", "zero_of_the_shifts": "The blank only adds HfO₂ to HfO₂, which should shift nothing, yet its vacuum step lies 0.21 ± 0.05 V from that of the stack with no layer, for an unknown cause. So the zero of these shifts is unsure by about that much, and those from the blank were mostly more negative than the measured ones.", "threshold_shift_of_all_cells_V": {"mean": 0.027, "standard_error": 0.071, "cells": 127, "mean_from_the_stack_with_no_layer": 0.244}, "r2SCAN": {"vacuum_step_hafnia_less_silica_eV": -1.475, "slab_gap_eV": 3.608, "highest_filled_state_shares": {"O": 0.95, "Si": 0.01, "Hf": 0.03, "Al": 0.0, "Ti": 0.01}, "lowest_empty_state_shares": {"O": 0.2, "Si": 0.0, "Hf": 0.04, "Al": 0.0, "Ti": 0.75}, "threshold_shift_V": 0.488, "largest_force_left_eV_per_angstrom": 0.086, "dopants": {"Al": {"effective_coordination_number": 3.94, "oxygen_bond_angstrom": 1.757, "share_of_its_oxygens_on_Si": 0.38, "share_of_its_oxygens_on_Hf": 0.75}, "Ti": {"effective_coordination_number": 4.93, "oxygen_bond_angstrom": 1.899, "share_of_its_oxygens_on_Si": 0.27, "share_of_its_oxygens_on_Hf": 0.82}}, "Si_O_Si_bridges": 43, "oxygens_on_one_Si": 10, "O_O_bonds": 0}, "structure_from_the_learned_potentials": {"cell_angstrom": [10.5, 10.5, 28.0], "elements": "O O O O O O Si O O O O Si O Si O O O O O O Si Si O O O Si O O Si Si O O Si O O O Si Si O O O Si O Si O Si O O O O O Si Si Si O O Si Si O Si O Si O Si O O O Si O O O Si O O O Hf O O O Hf Hf Hf O O O Hf Hf O O O O O O O O O O O Hf O O Hf O Hf O Hf O O Hf Hf O O Hf O O Hf Hf Hf O O O O O Hf Hf Hf O O O O O O Hf O O O Hf Hf O O Hf Hf O O O Al Ti O O O O Al Ti O O", "tags": "10001101011011010100010001101011110100110100101110011000110110110010001012112222121121221212222111111221211221212112211222212111121221121112221211111111111", "positions_angstrom": [[8.182, 4.658, 14.863], [0.661, 9.747, 8.37], [6.392, 0.08, 6.106], [7.056, 6.276, 7.995], [9.266, 1.317, 11.977], [6.709, 4.507, 10.068], [3.548, 4.322, 8.617], [1.106, 8.28, 13.198], [1.014, 5.761, 5.748], [1.501, 9.383, 10.811], [5.983, 9.484, 13.296], [2.032, 4.522, 6.046], [4.919, 7.164, 12.718], [6.73, 9.214, 10.144], [0.21, 8.219, 6.252], [8.62, 2.122, 9.644], [8.786, 9.761, 7.095], [3.594, 5.334, 9.849], [6.623, 9.384, 8.52], [3.448, 2.837, 9.265], [7.683, 5.137, 8.926], [4.906, 8.742, 12.338], [4.848, 4.446, 7.648], [6.923, 8.059, 6.17], [3.56, 4.6, 5.395], [10.316, 6.316, 9.763], [5.961, 4.781, 12.62], [0.083, 6.417, 8.159], [1.507, 10.402, 9.614], [8.781, 2.547, 8.12], [7.634, 8.052, 10.864], [2.707, 4.943, 12.385], [2.131, 8.536, 12.007], [3.424, 9.35, 12.616], [0.452, 0.403, 5.992], [0.793, 3.029, 12.304], [10.4, 6.648, 6.549], [6.131, 1.59, 6.673], [1.015, 5.425, 10.368], [8.757, 6.543, 12.855], [1.228, 3.154, 5.598], [2.497, 5.699, 10.985], [7.602, 1.926, 7.232], [0.953, 1.858, 6.559], [10.152, 7.605, 10.782], [5.069, 4.354, 6.041], [8.847, 5.704, 9.902], [5.257, 8.991, 10.77], [6.791, 2.402, 11.562], [2.431, 1.623, 7.168], [10.278, 2.245, 7.613], [0.369, 1.577, 11.829], [7.999, 1.486, 10.993], [3.51, 1.493, 8.36], [5.62, 2.829, 5.721], [5.017, 1.381, 7.826], [8.92, 7.791, 11.844], [6.966, 4.018, 11.625], [8.871, 6.285, 6.062], [5.503, 5.961, 13.636], [0.844, 1.236, 10.294], [7.275, 6.494, 6.404], [8.466, 4.138, 12.254], [9.01, 5.046, 13.491], [2.263, 4.556, 7.658], [8.531, 4.134, 7.988], [7.376, 0.071, 10.666], [10.399, 9.663, 6.925], [6.222, 5.468, 5.649], [3.064, 0.186, 9.169], [2.7, 7.255, 11.245], [7.186, 9.444, 6.985], [8.212, 9.809, 15.731], [4.026, 10.175, 22.593], [3.795, 10.395, 15.424], [9.128, 7.75, 18.483], [9.262, 2.528, 20.592], [7.522, 7.735, 22.548], [7.528, 10.178, 22.596], [5.773, 3.776, 22.176], [5.713, 2.286, 18.381], [7.525, 1.117, 21.071], [7.275, 8.932, 18.409], [7.545, 1.317, 18.992], [4.023, 2.482, 22.543], [0.384, 0.271, 17.155], [4.028, 6.362, 21.07], [9.275, 10.498, 20.782], [0.515, 6.825, 18.781], [4.022, 4.925, 22.601], [1.627, 9.576, 18.037], [2.268, 2.522, 20.59], [0.528, 4.922, 22.605], [9.27, 7.776, 20.59], [5.777, 10.499, 20.778], [9.1, 1.406, 16.974], [7.217, 3.612, 17.852], [6.706, 6.679, 14.487], [2.397, 2.554, 18.348], [4.465, 5.351, 14.705], [9.618, 4.305, 17.413], [5.778, 9.027, 22.168], [5.771, 2.525, 20.587], [3.783, 5.217, 16.522], [7.523, 4.927, 22.605], [9.064, 2.693, 18.459], [1.788, 4.403, 18.143], [0.518, 2.48, 22.546], [9.272, 3.777, 22.18], [5.765, 7.511, 18.278], [5.777, 5.246, 20.786], [3.971, 1.392, 18.987], [7.525, 6.365, 21.075], [4.059, 6.517, 18.956], [9.242, 6.734, 16.708], [2.279, 9.024, 22.168], [0.529, 6.359, 21.073], [7.094, 8.608, 14.611], [1.872, 1.635, 16.591], [2.284, 7.771, 20.583], [7.518, 2.484, 22.548], [4.032, 7.733, 22.541], [9.276, 5.25, 20.793], [2.493, 7.922, 18.492], [4.025, 1.113, 21.068], [0.703, 5.505, 16.9], [9.506, 9.644, 18.078], [5.8, 5.916, 16.991], [0.49, 1.688, 18.846], [0.533, 7.73, 22.54], [1.979, 4.656, 15.559], [2.276, 5.244, 20.783], [9.276, 9.028, 22.173], [4.237, 3.448, 17.476], [7.575, 6.439, 18.887], [0.526, 10.171, 22.599], [7.762, 5.242, 16.677], [2.31, 0.838, 14.711], [0.573, 10.166, 15.246], [2.273, 10.496, 20.779], [0.524, 1.112, 21.073], [2.274, 3.776, 22.176], [4.253, 8.961, 18.109], [5.778, 7.774, 20.583], [0.05, 4.94, 13.937], [0.054, 9.583, 13.646], [1.708, 4.039, 13.582], [8.988, 9.004, 13.009], [5.873, 8.572, 16.212], [5.961, 0.71, 17.122], [2.418, 6.791, 16.836], [4.803, 9.895, 16.696], [7.796, 10.417, 17.37], [0.956, 0.508, 12.954], [2.738, 2.585, 14.054]]}, "structure_after_r2SCAN": {"cell_angstrom": [10.5, 10.5, 28.0], "elements": "O O O O O O Si O O O O Si O Si O O O O O O Si Si O O O Si O O Si Si O O Si O O O Si Si O O O Si O Si O Si O O O O O Si Si Si O O Si Si O Si O Si O Si O O O Si O O O Si O O O Hf O O O Hf Hf Hf O O O Hf Hf O O O O O O O O O O O Hf O O Hf O Hf O Hf O O Hf Hf O O Hf O O Hf Hf Hf O O O O O Hf Hf Hf O O O O O O Hf O O O Hf Hf O O Hf Hf O O O Al Ti O O O O Al Ti O O", "tags": "10001101011011010100010001101011110100110100101110011000110110110010001012112222121121221212222111111221211221212112211222212111121221121112221211111111111", "positions_angstrom": [[8.13, 4.48, 14.671], [0.661, 9.747, 8.37], [6.392, 0.08, 6.106], [7.056, 6.276, 7.995], [9.218, 1.258, 11.939], [6.702, 4.489, 10.038], [3.548, 4.322, 8.617], [1.081, 8.255, 13.123], [1.014, 5.761, 5.748], [1.494, 9.372, 10.767], [6.027, 9.494, 13.198], [2.032, 4.522, 6.046], [4.98, 7.184, 12.75], [6.695, 9.186, 10.125], [0.21, 8.219, 6.252], [8.591, 2.096, 9.634], [8.786, 9.761, 7.095], [3.616, 5.377, 9.802], [6.623, 9.384, 8.52], [3.448, 2.837, 9.265], [7.683, 5.137, 8.926], [4.904, 8.742, 12.308], [4.848, 4.446, 7.648], [6.923, 8.059, 6.17], [3.56, 4.6, 5.395], [10.32, 6.292, 9.742], [5.995, 4.789, 12.569], [0.083, 6.417, 8.159], [1.504, 10.416, 9.594], [8.781, 2.547, 8.12], [7.611, 8.007, 10.797], [2.762, 4.907, 12.29], [2.129, 8.531, 11.959], [3.416, 9.348, 12.57], [0.452, 0.403, 5.992], [0.633, 3.053, 12.29], [10.4, 6.648, 6.549], [6.131, 1.59, 6.673], [1.022, 5.415, 10.359], [8.76, 6.524, 12.803], [1.228, 3.154, 5.598], [2.515, 5.71, 10.932], [7.602, 1.926, 7.232], [0.953, 1.858, 6.559], [10.159, 7.604, 10.715], [5.069, 4.354, 6.041], [8.849, 5.693, 9.904], [5.22, 8.928, 10.725], [6.776, 2.399, 11.566], [2.431, 1.623, 7.168], [10.278, 2.245, 7.613], [0.301, 1.59, 11.758], [7.946, 1.457, 10.97], [3.51, 1.493, 8.36], [5.62, 2.829, 5.721], [5.017, 1.381, 7.826], [8.91, 7.746, 11.747], [6.989, 4.008, 11.587], [8.871, 6.285, 6.062], [5.508, 5.919, 13.62], [0.829, 1.26, 10.242], [7.275, 6.494, 6.404], [8.528, 4.138, 12.128], [9.023, 5.003, 13.42], [2.263, 4.556, 7.658], [8.531, 4.134, 7.988], [7.3, 0.049, 10.675], [10.399, 9.663, 6.925], [6.222, 5.468, 5.649], [3.064, 0.186, 9.169], [2.729, 7.255, 11.222], [7.186, 9.444, 6.985], [8.202, 9.829, 15.428], [3.962, 10.206, 22.211], [3.775, 10.312, 15.147], [9.105, 7.76, 18.1], [9.198, 2.559, 20.21], [7.458, 7.766, 22.166], [7.464, 10.208, 22.214], [5.709, 3.807, 21.794], [5.665, 2.284, 18.024], [7.46, 1.148, 20.689], [7.249, 8.977, 18.136], [7.505, 1.345, 18.629], [3.959, 2.513, 22.161], [0.357, 0.337, 16.914], [3.964, 6.393, 20.688], [9.211, 10.529, 20.4], [0.436, 6.868, 18.446], [3.958, 4.956, 22.219], [1.58, 9.65, 17.829], [2.204, 2.553, 20.208], [0.464, 4.953, 22.223], [9.206, 7.807, 20.208], [5.713, 10.53, 20.396], [9.074, 1.451, 16.636], [7.156, 3.636, 17.504], [6.752, 6.541, 14.516], [2.36, 2.64, 18.006], [4.422, 5.328, 14.616], [9.578, 4.414, 17.111], [5.713, 9.058, 21.786], [5.707, 2.556, 20.206], [3.696, 5.288, 16.458], [7.459, 4.958, 22.223], [9.0, 2.773, 18.079], [1.804, 4.494, 17.663], [0.454, 2.511, 22.164], [9.208, 3.808, 21.798], [5.712, 7.577, 17.974], [5.712, 5.277, 20.404], [3.915, 1.397, 18.616], [7.461, 6.396, 20.694], [3.919, 6.502, 18.533], [9.117, 6.828, 16.269], [2.214, 9.055, 21.786], [0.465, 6.39, 20.691], [7.181, 8.521, 14.406], [1.869, 1.669, 16.273], [2.22, 7.802, 20.202], [7.453, 2.514, 22.166], [3.968, 7.764, 22.159], [9.212, 5.281, 20.411], [2.346, 7.919, 18.097], [3.96, 1.144, 20.686], [0.598, 5.484, 16.259], [9.47, 9.663, 17.738], [5.693, 5.927, 16.813], [0.441, 1.78, 18.501], [0.469, 7.761, 22.158], [2.073, 4.514, 15.259], [2.212, 5.275, 20.401], [9.212, 9.059, 21.791], [4.206, 3.482, 17.232], [7.547, 6.465, 18.512], [0.462, 10.202, 22.217], [7.634, 5.322, 16.37], [2.324, 0.789, 14.471], [0.587, 10.131, 15.072], [2.209, 10.527, 20.397], [0.46, 1.143, 20.691], [2.21, 3.806, 21.794], [4.168, 8.949, 17.772], [5.713, 7.805, 20.202], [0.033, 5.011, 14.062], [0.019, 9.57, 13.515], [1.798, 3.954, 13.46], [8.973, 8.972, 12.877], [5.903, 8.56, 15.978], [5.932, 0.71, 16.775], [2.202, 6.84, 16.397], [4.801, 9.88, 16.405], [7.768, 10.447, 17.071], [0.927, 0.484, 12.808], [2.824, 2.487, 13.701]]}, "run_times": ["melt and quench of 2 cells with the learned potential PET-MAD, 64 runs (155 atoms): 1,878 to 4,129 s each on 4 vCPUs (AMD EPYC, Intel Xeon).", "r²SCAN relaxation, 128 runs (155 atoms): 105 to 705 s each on 16 vCPUs (AMD EPYC, Intel Xeon).", "HSE06 single point, 4 runs (155 atoms): 358 to 824 s each on 16 vCPUs (AMD EPYC, Intel Xeon)."]}